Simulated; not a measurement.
{"formula": "Pb3SnSe4", "space_group": "P4/mmm", "property": "optical response and colour of a metal", "method": {"name": "r²SCAN+rVV10", "program": "dft", "known_error": "In our tests on 21 metals, its reflectance near 633 nm missed the measured one by 4 percentage points in the median, but by 19 to 28 in copper, TiN and AuAl₂, and in an earlier test by 38 in VN."}, "notes": ["The spectrum is that of independent particles, without local fields or spin–orbit coupling. The free electrons' damping isn't calculated, but taken as 0.1 eV. The transitions between bands are smeared by 0.1 eV, and their lifetimes, which would smooth peaks and dips, are left out.", "A reflectance is a flat surface's at normal incidence, and the colour is that of its mirror reflection in daylight. They and ε are means over polarisations. The film is free-standing and has that mean ε, and the sunlight is AM1.5G. The sphere is far smaller than the wavelength, and a value for a range is a mean over photon energy."], "caution": "Some of these results are doubtful; see the notes after them.", "structure": {"cell": {"a": 4.317, "c": 12.208}, "sites": [["Pb", "1a", 0, 0, 0], ["Pb", "2h", 0.5, 0.5, 0.2512], ["Sn", "1b", 0, 0, 0.5], ["Se", "1c", 0.5, 0.5, 0], ["Se", "1d", 0.5, 0.5, 0.5], ["Se", "2g", 0, 0, 0.2538]], "relaxed_in": "r²SCAN+rVV10", "starting_structure": "a calculated one from the Alexandria database"}, "values": {"unscreened_plasma_energy_of_free_electrons_eV": null, "polarisation_of_plasmon_and_onset": "none, as they are those of the mean ε", "lowest_plasmon_eV": null, "interband_onset_eV": null, "reflectance_percent": {"450 nm": 61, "550 nm": 54, "633 nm": 50, "650 nm": 50}, "permittivity_at_633_nm": {"ε1": 26, "ε2": 18}, "interband_ε2": {"0.5 eV": 2.7, "0.75 eV": 3.5, "1 eV": 4.9, "1.25 eV": 7.1, "1.5 eV": 11, "2 eV": 19, "3 eV": 36, "5 eV": 4.2}, "colour_CIELAB": {"L*": 78, "a*": 0, "b*": -7, "C*": 7}, "sunlight_absorbed_by_an_opaque_piece_percent": 49, "daylight_through_a_10_nm_film_percent": 15, "width_of_hyperbolic_range_eV": 0.0, "absorption_of_a_small_sphere_in_water_um2_per_um3": {"400 to 700 nm": 5.5, "700 to 1350 nm": 1.4}, "mean_interband_ε2_from_800_to_2500_nm": 5.8}, "ground_state": {"method": "r²SCAN+rVV10", "program": "dft", "energy_above_hull_meV_per_atom": 15, "magnetic_order": "none"}, "notes_on_the_results": {"notes": ["In this method it is a semimetal, whose few free carriers depend on how the Fermi level is smeared. Their plasma energy comes out about 0.1 eV, which is too rough to count as a value, and the plasmon gets none either.", "Up to 8 eV, the mean ε₂ of the transitions between bands has local peaks of 39 at 2.8 eV and 4.3 at 7.4 eV. It is already over 1 at 0.3 eV, the lowest energy that is looked at, so no onset is given.", "The absorption of a small sphere of it in water has no strong, clear peak between 0.5 and 5 eV, but rises to 112 μm² per μm³ by 5 eV. The sphere's plasmon needs ε₁ near −3.5 and a small ε₂.", "The remaining notes are on the crystal's structure and ground state.", "The ground state's bands, in r²SCAN+rVV10, touch or overlap only slightly, and that functional can close a real gap."]}, "run_times": {"this_property": ["r²SCAN+rVV10 single point with independent-particle optics (8 atoms, 128 k-points, 123 bands, k·p interpolation between the k-points): 63 s on 4 vCPUs (Intel Xeon)."]}}